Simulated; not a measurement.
{"material": "amorphous Al₄₇B₃₁Y₂₂ oxide", "family": "silicate glasses and oxynitrides", "design": {"base": "Al", "second": "B", "second_percent": 31, "third": "Y", "third_percent": 22, "fourth": null, "fourth_percent": 0, "nitrogen": 0}, "nominal_atomic_percent": {"Al": 18.8, "B": 12.4, "O": 60.0, "Y": 8.8}, "method": "One cell of this glass, which learned potentials quenched from the melt and DFT then relaxed. One cell's values scatter about the glass's. Springs kept the hot anions from pairing. So fast a quench leaves more disorder than a real glass has, and the composition may really crystallise or unmix. VASP then calculated the cells in r²SCAN+rVV10 at one k-point, without spin. A cell counts as relaxed if no force is over 0.15 eV/Å. A learned potential proposes how the ions follow a strain or a field, and directions in which it slides are pinned. That can leave one cell's modulus a fifth too high. The moduli are Voigt's averages, an upper bound. Neighbours are counted within 1.32 times the cation's usual distance to its three nearest anions, and their means are over the cations. The mean bond length averages each kind of bond's median. The formation energy is from the elements' crystals and molecules, whose runs had their own cutoff and k-meshes, with no correction. The electrons' responses are plain r²SCAN's. The spectrum is of independent electrons on a finer mesh, with the empty bands raised by HSE06's shift. Tauc's line is fitted where α is 30,000 to 200,000 per cm, and no gap is given where it ends well below the cells' lowest transitions. The index is at 633 nm, from ε∞ in a finite field, with that spectrum's dispersion.", "check_against_measurements": {"summary": "Against measurements on dense films and bulk glasses of oxides and oxynitrides, this method's mean error, and its root-mean-square error in a change, were: density 1% low and 5% (45 cases); Young's modulus 18% low and 21% (29 cases); index 1% high and 3% (34 cases); dielectric constant κ 3% low and 37% (76 cases); Tauc gap 13% low and 23% (31 cases, and 1 with no value). Over amorphous materials of all sorts, they were 1% high and 2% for 50 bond lengths, and 1% high and 13% for 53 coordination numbers. No formation energy or thermal conductivity was compared.", "properties": {"density": {"bar": "met", "least_change_taken_as_resolved": "12%"}, "Young's modulus": {"bar": "missed, with an error in a change of 21% (23% among films), against a bar of 11% and 64% for predicting no change", "least_change_taken_as_resolved": "26%"}, "refractive index": {"bar": "missed, with an error in a change of 4.1% among films, against a bar of 3.5% and 19% for predicting no change", "least_change_taken_as_resolved": "7%"}, "dielectric constant κ": {"bar": "missed, with an error in a change of 37% (45% among films), against a bar of 15% and 90% for predicting no change", "least_change_taken_as_resolved": "57%"}, "Tauc gap": {"bar": "missed, with an error in a change of 23%, against a bar of 9% and 39% for predicting no change", "least_change_taken_as_resolved": "26%"}, "mean bond length": {"bar": "missed, with an error in a change of 2.7% among films, against a bar of 2% and 22% for predicting no change", "least_change_taken_as_resolved": "4%"}, "mean coordination number": {"bar": "missed, with an error in a change of 13% (15% among films), against a bar of 10% and 69% for predicting no change", "least_change_taken_as_resolved": "17%"}}}, "atoms_in_the_cell": {"Al": 19, "B": 13, "O": 60, "Y": 8}, "density_g_per_cm3": 3.323, "mean_coordination": 4.5, "mean_bond_length_angstrom": 1.887, "formation_energy_ev_per_atom": -3.131, "static_dielectric_constant": 8.962, "refractive_index": 1.689, "tauc_gap_ev": 6.124, "electronic_dielectric_constant": 2.805, "hse06_gap_between_levels_at_gamma_ev": 5.7, "failures": ["It gave no elastic constants. They came out unstable, which this method's noise can cause."], "structure_from_the_learned_potential": {"cubic_cell_side_angstrom": 10.511, "positions_angstrom": {"Al": [[3.949, 8.965, 4.52], [6.778, 4.141, 3.355], [0.629, 3.903, 1.543], [8.475, 1.794, 8.834], [8.12, 2.98, 0.901], [1.953, 5.673, 3.623], [8.361, 7.894, 6.424], [1.427, 8.251, 2.871], [2.223, 10.203, 0.475], [6.105, 7.049, 4.585], [9.854, 1.365, 6.336], [0.878, 1.894, 9.537], [2.785, 5.978, 0.603], [6.263, 8.286, 9.647], [4.564, 10.334, 8.646], [4.642, 6.347, 2.55], [9.879, 5.146, 10.004], [4.578, 4.612, 5.083], [9.363, 2.329, 3.749]], "B": [[5.314, 1.861, 7.909], [2.564, 2.107, 1.34], [7.541, 6.046, 8.538], [8.307, 9.561, 8.599], [6.234, 0.312, 0.591], [3.959, 8.236, 10.358], [1.641, 2.934, 4.048], [0.064, 6.732, 5.358], [4.495, 3.959, 7.675], [7.603, 0.827, 2.375], [0.905, 6.73, 8.26], [10.257, 6.543, 1.952], [1.918, 0.849, 7.504]], "O": [[0.506, 2.812, 3.127], [9.55, 3.936, 0.8], [5.413, 1.251, 1.12], [5.463, 3.355, 4.258], [0.36, 5.42, 2.571], [7.995, 6.387, 7.242], [5.123, 8.004, 0.508], [6.079, 10.19, 9.903], [7.202, 8.263, 5.169], [2.922, 10.454, 7.592], [3.141, 7.221, 9.903], [1.955, 6.621, 7.357], [2.497, 6.842, 2.243], [0.961, 0.194, 9.899], [9.821, 6.577, 0.63], [6.37, 6.544, 9.007], [8.902, 0.107, 9.192], [4.271, 4.571, 8.828], [8.672, 1.744, 2.144], [2.542, 2.01, 4.268], [5.138, 8.654, 8.292], [4.378, 5.402, 1.089], [10.019, 7.911, 5.828], [3.715, 5.462, 3.846], [0.473, 7.95, 8.663], [10.223, 7.719, 2.626], [3.429, 3.058, 1.703], [7.383, 10.455, 1.34], [5.592, 5.889, 5.85], [3.674, 4.234, 6.578], [4.896, 7.848, 3.533], [1.898, 2.13, 8.065], [0.744, 0.401, 6.858], [5.601, 3.131, 7.408], [4.542, 1.719, 9.03], [8.162, 9.453, 7.243], [10.14, 5.53, 5.746], [0.311, 5.509, 8.528], [8.275, 5.083, 9.155], [6.353, 5.859, 3.274], [1.338, 9.012, 1.293], [9.221, 0.906, 4.781], [2.263, 9.233, 4.063], [3.712, 8.124, 6.034], [5.679, 0.702, 7.319], [1.393, 2.452, 0.647], [6.871, 0.971, 3.473], [4.868, 10.416, 4.683], [8.061, 8.476, 9.422], [6.764, 3.709, 1.684], [3.549, 9.558, 10.08], [1.429, 4.945, 0.304], [1.721, 4.201, 4.6], [7.335, 2.433, 9.964], [1.243, 6.93, 4.654], [8.263, 3.682, 4.224], [9.96, 2.696, 9.046], [2.802, 0.813, 1.651], [10.33, 3.015, 6.095], [8.26, 1.833, 7.087]], "Y": [[1.68, 8.773, 6.379], [5.116, 3.386, 0.173], [4.499, 1.509, 3.256], [4.325, 6.787, 7.661], [6.918, 0.102, 5.526], [10.103, 8.862, 10.48], [1.396, 4.262, 6.849], [8.515, 4.201, 6.402]]}}, "structure_relaxed_by_dft": {"cubic_cell_side_angstrom": 10.511, "positions_angstrom": {"Al": [[3.951, 8.974, 4.519], [6.786, 4.152, 3.35], [0.629, 3.897, 1.545], [8.479, 1.805, 8.825], [8.12, 2.994, 0.891], [1.965, 5.671, 3.617], [8.365, 7.899, 6.42], [1.423, 8.251, 2.884], [2.211, 10.199, 0.482], [6.11, 7.06, 4.573], [9.864, 1.353, 6.316], [0.876, 1.9, 9.538], [2.776, 5.973, 0.598], [6.262, 8.276, 9.664], [4.56, 10.331, 8.666], [4.646, 6.37, 2.527], [9.894, 5.145, 10.005], [4.581, 4.627, 5.075], [9.371, 2.328, 3.745]], "B": [[5.315, 1.851, 7.926], [2.555, 2.105, 1.354], [7.545, 6.048, 8.538], [8.295, 9.569, 8.601], [6.231, 0.308, 0.599], [3.95, 8.23, 10.36], [1.643, 2.924, 4.057], [0.072, 6.733, 5.347], [4.49, 3.952, 7.674], [7.6, 0.832, 2.379], [0.904, 6.734, 8.258], [10.263, 6.543, 1.956], [1.923, 0.842, 7.51]], "O": [[0.508, 2.812, 3.127], [9.55, 3.945, 0.805], [5.417, 1.258, 1.134], [5.468, 3.369, 4.254], [0.374, 5.415, 2.572], [7.997, 6.389, 7.234], [5.114, 7.985, 0.522], [6.072, 10.181, 9.915], [7.204, 8.269, 5.166], [2.93, 10.447, 7.6], [3.127, 7.218, 9.904], [1.957, 6.63, 7.353], [2.499, 6.847, 2.23], [0.959, 0.199, 9.897], [9.833, 6.582, 0.63], [6.369, 6.54, 9.009], [8.891, 0.118, 9.193], [4.258, 4.559, 8.832], [8.665, 1.76, 2.138], [2.533, 1.987, 4.287], [5.118, 8.643, 8.32], [4.372, 5.395, 1.083], [10.023, 7.912, 5.822], [3.726, 5.477, 3.832], [0.462, 7.955, 8.66], [10.217, 7.709, 2.649], [3.407, 3.067, 1.735], [7.381, 10.447, 1.351], [5.6, 5.896, 5.837], [3.682, 4.251, 6.569], [4.898, 7.863, 3.525], [1.899, 2.128, 8.067], [0.748, 0.391, 6.853], [5.591, 3.119, 7.407], [4.532, 1.709, 9.043], [8.162, 9.451, 7.245], [10.153, 5.527, 5.74], [0.314, 5.507, 8.523], [8.291, 5.088, 9.154], [6.355, 5.87, 3.265], [1.325, 9.011, 1.304], [9.231, 0.893, 4.763], [2.263, 9.239, 4.067], [3.721, 8.122, 6.026], [5.694, 0.685, 7.349], [1.389, 2.452, 0.646], [6.868, 0.981, 3.479], [4.867, 10.424, 4.696], [8.05, 8.479, 9.431], [6.767, 3.721, 1.68], [3.545, 9.559, 10.101], [1.418, 4.941, 0.293], [1.742, 4.199, 4.596], [7.334, 2.436, 9.957], [1.255, 6.933, 4.643], [8.266, 3.68, 4.223], [9.962, 2.708, 9.04], [2.803, 0.81, 1.653], [10.351, 3.0, 6.065], [8.274, 1.844, 7.074]], "Y": [[1.687, 8.778, 6.369], [5.106, 3.393, 0.187], [4.501, 1.517, 3.27], [4.318, 6.779, 7.65], [6.914, 0.107, 5.526], [10.096, 8.862, 10.475], [1.401, 4.256, 6.853], [8.535, 4.204, 6.4]]}}, "run_times": ["melt and quench on the learned potential PET-MAD-S 1.6 (with VASP's single points, to correct its pressure), 6 runs (100 atoms): 7,462 to 7,726 s each on 4 vCPUs (AMD EPYC).", "r²SCAN+rVV10 relaxation in VASP, 6 runs (100 atoms): 252 to 440 s each on 16 vCPUs (AMD EPYC).", "r²SCAN response to a field in VASP, 4 runs (100 atoms): 1,073 to 1,532 s each on 16 vCPUs (AMD EPYC, Intel Xeon).", "r²SCAN+rVV10 force constants in VASP, 4 runs (100 atoms): 244 to 548 s each on 16 vCPUs (AMD EPYC, Intel Xeon).", "r²SCAN+rVV10 elastic constants in VASP, 5 runs (100 atoms): 565 to 1,120 s each on 16 vCPUs (AMD EPYC, Intel Xeon).", "HSE06 levels in VASP, 4 runs (100 atoms): 105 to 192 s each on 16 vCPUs (AMD EPYC, Intel Xeon).", "r²SCAN optical spectrum in VASP, 4 runs (100 atoms): 488 to 763 s each on 16 vCPUs (AMD EPYC).", "r²SCAN+rVV10 elastic constants in VASP, with no result: 696 s on 16 vCPUs (Intel Xeon)."]}